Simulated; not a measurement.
{"formula": "C16H10AgF6N4O2Sb", "space_group": "P-1", "property": "Mössbauer parameters", "of": {"nucleus": "121Sb"}, "method": {"name": "r²SCAN+rVV10", "program": "dft", "known_error": "In our tests its isomer shifts missed 16 measured ones by 0.5 mm/s on average, and its quadrupole couplings missed 83 measured ones of various elements, three of them Sb's, by 10% in the median."}, "notes": ["The parameters are for atoms at rest. Velocities are for the γ ray of 37.13 keV. The coupling is eQVzz, for the ground level's tabulated quadrupole moment Q of −543 mb (Stone, IAEA, INDC(NDS)-0833, 2021).", "The isomer shift is against InSb, from the density at the nucleus by a straight line that is fitted to the measured shifts of 16 sites. In our tests that line put InSb itself at +0.47 mm/s, and not at zero. How well it ranks similar crystals hasn't been tested.", "Spin–orbit coupling is left out, which can move the gradients at and beside Sb. In our tests it moved some heavy elements' by next to nothing, and Bi's in Bi₂Se₃ by over half.", "The remaining notes are on the crystal's structure and ground state.", "r²SCAN+rVV10 puts Cu's and Ag's filled d levels too high, so such a compound's gap is typically 0.6 to 1.1 eV too narrow, and can close."], "caution": "The crystal's structure or ground state is in some doubt; see the notes after the results.", "values": {"sites": {"Sb": {"isomer_shift_mm_per_s": 9.88, "quadrupole_coupling_mm_per_s": -0.55, "Vzz_1e21_V_per_m2": 1.25, "asymmetry": 0.43, "Vzz_axis": "at 86° to its shortest bond (to F)"}}}, "structure": {"cell": {"a": 8.068, "b": 10.162, "c": 13.116, "alpha": 98.14, "beta": 107.78, "gamma": 108.43}, "sites": [["Ag", "2i", 0.1186, 0.1883, 0.0079], ["Sb", "2i", 0.5112, 0.9128, 0.7264], ["C", "2i", 0.0276, 0.158, 0.6215], ["C", "2i", 0.0319, 0.197, 0.2377], ["C", "2i", 0.0717, 0.4323, 0.205], ["C", "2i", 0.0756, 0.0246, 0.7656], ["C", "2i", 0.077, 0.2858, 0.5904], ["C", "2i", 0.119, 0.6609, 0.1625], ["C", "2i", 0.1119, 0.3516, 0.2797], ["C", "2i", 0.1282, 0.1528, 0.7274], ["C", "2i", 0.1583, 0.5819, 0.2414], ["C", "2i", 0.227, 0.4077, 0.663], ["C", "2i", 0.2325, 0.4202, 0.39], ["C", "2i", 0.28, 0.6516, 0.3517], ["C", "2i", 0.2814, 0.2736, 0.8014], ["C", "2i", 0.3144, 0.5693, 0.4255], ["C", "2i", 0.3298, 0.4002, 0.7682], ["C", "2i", 0.49, 0.5217, 0.8413], ["O", "2i", 0.0048, 0.109, 0.3047], ["O", "2i", 0.3814, 0.7511, 0.9921], ["N", "2i", 0.0237, 0.8756, 0.8647], ["N", "2i", 0.0854, 0.7203, 0.0949], ["N", "2i", 0.094, 0.0188, 0.8668], ["N", "2i", 0.3774, 0.3804, 0.1005], ["H", "2i", 0.0268, 0.6198, 0.8797], ["H", "2i", -0.0057, 0.2894, 0.5093], ["H", "2i", 0.0925, 0.9356, 0.435], ["H", "2i", 0.2642, 0.3561, 0.4469], ["H", "2i", 0.2666, 0.5083, 0.6403], ["H", "2i", 0.3434, 0.7679, 0.3785], ["H", "2i", 0.3385, 0.8114, 1.0325], ["H", "2i", 0.3663, 0.2678, 0.8815], ["H", "2i", 0.4063, 0.6224, 0.5113], ["H", "2i", 0.3874, 0.7883, -0.071], ["F", "2i", 0.3215, 0.8083, 0.7748], ["F", "2i", 0.2988, 0.9872, 0.322], ["F", "2i", 0.3287, 0.8584, 0.5811], ["F", "2i", 0.3125, 0.0364, 0.1263], ["F", "2i", 0.4637, 0.0809, 0.7593], ["F", "2i", 0.4408, 0.256, 0.3082]], "relaxed_in": "r²SCAN+rVV10", "starting_structure": "a measured one from the Crystallography Open Database"}, "ground_state": {"method": "r²SCAN+rVV10", "program": "dft", "energy_above_hull_meV_per_atom": 275, "magnetic_order": "none"}, "notes_on_the_results": {"notes": ["By Löwdin's projections, Sb's valence shell holds 0.88 s and 1.46 p electrons, of which the p orbital along the axis of Vzz holds 0.49 electrons, and the two across it 0.49 each on average. These counts move charge from anions to cations, so they compare only between sites with like neighbours, and to about 0.03 electron. In our tests an imbalance of under 0.2 electron followed the gradient poorly. In a few test crystals an s electron was worth about −19 mm/s of shift, and a p electron +1.", "The remaining notes are on the crystal's structure and ground state.", "The crystal's relaxation moved far from the starting structure.", "Its volume ends 6% smaller than in the measured structure from which it began. The calculation leaves out thermal and zero-point expansion."]}, "run_times": {"this_property": ["r²SCAN+rVV10 single point with electric field gradients (80 atoms, 60 k-points): 61 s on 16 vCPUs (AMD EPYC).", "r²SCAN+rVV10 single point (80 atoms, 60 k-points): 1.8 min on 16 vCPUs (AMD EPYC).", "Together these used 45 vCPU-minutes."]}}